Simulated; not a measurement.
{"formula": "SrTe2F10", "space_group": "C2/c", "property": "point defect", "of": {"defect": "interstitial F"}, "method": {"name": "DD-RSH-CAM supercell at one k-point, with the atoms held where r²SCAN+rVV10 left them after a search in PBEsol, and corrected for its size", "program": "VASP 6.6.1, with our DFT code for the band gap and the permittivities, and pydefect 0.10.1 for the correction"}, "notes": ["Charges from +1 to −1 were calculated, in a supercell of 78 atoms whose images lie 9.8 Å apart. There, at one mean-value k-point, away from Γ, VASP relaxed nine defect structures with PBEsol, and then, with r²SCAN+rVV10, the best at each charge that the defect held. A relaxation stops, often at its first step in the second functional, once it is predicted to gain under 4 meV more in the first or 8 meV in the second, and that gain is counted. One that runs out of steps may have up to 50 meV left. The size correction (after Kumagai and Oba) uses a static permittivity of 7.6 to 13.2 by axis.", "VASP then ran DD-RSH-CAM on four of the defect's structures and on the perfect cell, with the atoms held. Those are the states that were stable in r²SCAN or might become so, and the hybrid hasn't tested any other charge. The valence-band top is the perfect cell's highest level, moved by r²SCAN's step from its k-point to the true top, and the gap of 9.1 eV is DD-RSH-CAM's by our DFT code. These values leave out spin–orbit coupling, which narrows the ground state's gap by 0.10 eV. DD-RSH-CAM's share of exact exchange falls from 100% at short range to 39% at long range, which is the inverse of the crystal's electronic permittivity, and is half way between at 0.3 Å.", "Only its likeliest places were calculated, so a lower one may have been missed. Only the nearest neighbours are listed, so longer bonds may be left out.", "In our tests on seven alkali halides, DD-RSH-CAM's gap was within 0.45 eV of the measured one in five, and 0.8 and 1.3 eV too wide in the two fluorides. So this gap may be too wide, and levels may lie nearer one edge or both than is given.", "The remaining notes are on the crystal's structure and ground state.", "The gap of a halide in r²SCAN+rVV10 is typically 25 to 35% too narrow, by our tests."], "caution": "Some of these results are doubtful; see the notes after them.", "values": {"host_band_gap_eV": 9.06, "stable_charges": [1, -1], "further_charges_may_be_stable": true, "transition_levels": [{"charges": "+1/-1", "above_valence_band_eV": 4.05, "below_conduction_band_eV": 5.01}]}, "structure": {"cell": {"a": 16.938, "b": 4.642, "c": 9.758, "beta": 110.91}, "sites": [["Sr", "4e", 0, 0.0509, 0.25], ["Te", "8f", 0.1578, 0.4648, 0.5598], ["F", "8f", 0.0587, 0.251, 0.5502], ["F", "8f", 0.0692, 0.4181, 0.8636], ["F", "8f", 0.1055, 0.2657, 0.1567], ["F", "8f", 0.1653, 0.1006, 0.4532], ["F", "8f", 0.2019, 0.2629, 0.7459]], "relaxed_in": "r²SCAN+rVV10", "starting_structure": "a calculated one from the Open Quantum Materials Database"}, "ground_state": {"method": "r²SCAN+rVV10", "program": "our DFT code", "energy_above_hull_meV_per_atom": 0, "magnetic_order": "none"}, "notes_on_the_results": {"notes": ["As the Fermi level rises through the gap, the defect's charge goes from +1 to −1. (+1/−1) lies 4.05 eV above the valence-band top and 5.01 eV below the conduction-band bottom. It takes more than one electron at once, but there the charge 0 lies 0.03 eV higher, so near that a negative U isn't shown.", "Counting from the valence-band top, the study from r²SCAN+rVV10's energies, in HSE06's gap of 6.6 eV, has (+1/0) unsettled at 1.35 eV; (0/−1) at 3.04 eV. That puts (0/−1) 3.51 eV below HSE06's conduction-band bottom. That study's energy at a charge of 0 isn't plain r²SCAN's, whose self-interaction tends to spread a carrier. The trapped hole's energy is taken from its orbital, as calculated in the same structure without that carrier.", "At a charge of −1, it has 1 Te at 1.95 Å, and 2 F atoms have moved 0.6 to 0.7 Å away from it. At a charge of +1, it has 1 Te at 1.84 Å, and one F atom has moved 1.6 Å off its site.", "At a charge of −1, DD-RSH-CAM leaves a force of 2.2 eV/Å, net of any in the perfect cell, on an atom, so that state might gain up to some tenths of an eV by relaxing. With self-interaction taken out, the study in r²SCAN traps a hole 3.04 eV from the valence-band top, at a charge of 0. Methods can differ by half an eV or more on such a carrier, even on one structure.", "At a charge of +1 at least one starting structure didn't settle, or rearranged the whole cell, and is left out."], "on_the_method": {"known_error": "This sort of defect wasn't checked systematically, but donors' levels deeper than 0.1 eV were 0.4 eV from measured ones on average, and anion vacancies' 0.2 eV."}}, "run_times": {"this_property": ["Our DFT code, r²SCAN DFPT permittivity and Born charges with their ground state (26 atoms, 36 k-points, further k-points of its own for the field's response): 22 s on 16 vCPUs (AMD EPYC).", "Our DFT code, RPA@r²SCAN dielectric matrix at one q-point with its ground state (26 atoms, 3 k-points, 1,495 empty bands, 150 eV screening cutoff): 47 s on 16 vCPUs (AMD EPYC).", "Our DFT code, DD-RSH-CAM single point (26 atoms, 16 k-points): 64 s on 16 vCPUs (Intel Xeon).", "Our DFT code, DD-RSH-CAM's screened stand-in single point with band energies (26 atoms, 16 k-points, bands at 4 k-points): 3.3 min on 16 vCPUs (Intel Xeon).", "Our DFT code, r²SCAN single point (26 atoms, 36 k-points): 19 s on 4 vCPUs (AMD EPYC).", "Our DFT code, r²SCAN single point (26 atoms, 108 k-points): 11 s on 16 vCPUs (AMD EPYC).", "Our DFT code, r²SCAN single point with band energies, 3 runs (26 atoms, 36 k-points): from 8 s (bands at 15 k-points) to 17 s (bands at 33 k-points) on 16 vCPUs (AMD EPYC), summing to 38 s.", "Our DFT code, HSE06 single point with band energies (26 atoms, 16 k-points, bands at 4 k-points): 89 s on 16 vCPUs (AMD EPYC).", "Our DFT code, r²SCAN single point with band energies (26 atoms, 60 k-points, bands at 4 k-points): 8 s on 16 vCPUs (AMD EPYC).", "Our DFT code, r²SCAN DFPT Γ-point phonons, permittivity and Born charges with their ground state (26 atoms, 36 k-points, further k-points of its own for the field's response): 61 s on 16 vCPUs (AMD EPYC).", "pydefect, finite-size charge corrections, 16 runs: 2 to 3 s each on 4 vCPUs, summing to 43 s.", "Its runs, timed or not, include those on the perfect crystal, and the semilocal search for the defect's structures."]}}